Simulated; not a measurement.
{"formula": "Bi", "space_group": "R-3m", "property": "dilute substitutional solute", "of": {"solute": "Si"}, "method": {"name": "r²SCAN+rVV10 supercell, relaxed in a fixed cell and corrected for its strain", "program": "dft", "known_error": "In pure non-magnetic metals, plain r²SCAN missed 22 measured heats of solution by 0.13 eV on average and up to 0.5, 32 changes of volume by 0.6 Å³ and up to 3.8, with transition metals' the worst, and 18 bindings with a vacancy by 0.07 eV and up to 0.2, and all three heats at saturation were 0.3 to 0.7 eV too high."}, "notes": ["One atom of Si took the place of one of Bi in a supercell of 50 atoms that repeats every 12.0 Å, and the atoms were relaxed in the fixed cell.", "No site between the atoms was calculated. Each relaxation kept its starting symmetry, so a lower form with less would have been missed. Zero-point motion and the entropy of vibrations are left out.", "The values leave out spin–orbit coupling."], "structure": {"cell": {"a": 4.52, "c": 12.042}, "sites": [["Bi", "6c", 0, 0, 0.2336]], "relaxed_in": "r²SCAN+rVV10", "starting_structure": "a measured one from the Crystallography Open Database"}, "values": {"replaces": "Bi", "heat_of_solution_from_its_element_eV": 1.13, "heat_of_solution_at_saturation_eV": 1.13, "change_of_volume_Å3_per_solute_atom": -18.1}, "ground_state": {"method": "r²SCAN+rVV10", "program": "dft", "energy_above_hull_meV_per_atom": 0, "magnetic_order": "none"}, "notes_on_the_results": {"notes": ["Its heat of solution is 1.13 eV, counted from Si (space group Fd-3m). None of the compounds of Si that were calculated would form first, so the heat at saturation is the same. The higher that is, the less dissolves.", "Relaxing moves the nearest atoms: 6 Bi by 0.13 to 0.31 Å inwards. By the cell's stress and the host's bulk modulus, each atom of Si would shrink the crystal by 18.1 Å³, or 51% of a mean atom's volume. For the fixed cell's strain, 0.02 eV has been taken off its energy there. No moment was put on the solute."]}, "run_times": {"this_property": ["Choice of a supercell: 4 s on 16 vCPUs (AMD EPYC).", "r²SCAN+rVV10 single point, 3 runs (2 atoms, 3,125 k-points): 7 to 12 s each on 4 vCPUs (AMD EPYC), summing to 29 s.", "r²SCAN+rVV10 single point (50 atoms, 5×5×5 k-mesh): 2.4 min on 16 vCPUs (AMD EPYC).", "r²SCAN+rVV10 relaxation in a fixed cell, 2 runs (50 atoms, 3×3×3 k-mesh): 95 s (7 steps) and 1.9 min (5 steps) on 16 vCPUs (AMD EPYC).", "Together these used 98 vCPU-minutes.", "Its runs, timed or not, include those on the perfect crystal, but not any shared ones behind its elements' energies and its competing phases."]}}